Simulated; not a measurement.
{"material": "amorphous Ta₈₄Si₁₆ oxide", "family": "optical oxide films and glasses", "design": {"base": "Ta", "second": "Si", "second_percent": 16, "third": null, "third_percent": 0, "fourth": null, "fourth_percent": 0}, "nominal_atomic_percent": {"O": 70.76, "Si": 4.68, "Ta": 24.56}, "method": "One cell of this glass, which learned potentials quenched from the melt and DFT then relaxed. One cell's values scatter about the glass's. Springs kept the hot anions from pairing. So fast a quench leaves more disorder than a real glass has, and the composition may really crystallise or unmix. VASP then calculated the cells in r²SCAN+rVV10 at one k-point, without spin. A learned potential proposes how the ions follow a strain or a field, and directions in which it slides are pinned. That can leave one cell's modulus a fifth too high. The moduli are Voigt's averages, an upper bound. Neighbours are counted within 1.32 times the cation's usual distance to its three nearest anions, and their means are over the cations. The mean bond length averages each kind of bond's median. The formation energy is from the elements' crystals and molecules, with no correction. The electrons' responses are plain r²SCAN's. The spectrum is of independent electrons on a finer mesh, with the empty bands raised by HSE06's shift. Tauc's line is fitted where α is 30,000 to 200,000 per cm, and no gap is given where it ends well below the cells' lowest transitions. The index is at 633 nm, from ε∞ in a finite field, with that spectrum's dispersion.", "check_against_measurements": {"summary": "Against measurements on dense films and bulk glasses of oxides and oxynitrides, this method's mean error, and its root-mean-square error in a change, were: density 1% low and 5% (45 cases); Young's modulus 18% low and 21% (29 cases); index 1% high and 3% (34 cases); dielectric constant κ 3% low and 37% (76 cases); Tauc gap 13% low and 23% (31 cases, and 1 with no value). Over amorphous materials of all sorts, they were 1% high and 2% for 50 bond lengths, and 1% high and 13% for 53 coordination numbers. No formation energy or thermal conductivity was compared.", "properties": {"density": {"bar": "met", "least_change_taken_as_resolved": "12%"}, "Young's modulus": {"bar": "missed, with an error in a change of 21% (23% among films), against a bar of 11% and 64% for predicting no change", "least_change_taken_as_resolved": "26%"}, "refractive index": {"bar": "missed, with an error in a change of 4.1% among films, against a bar of 3.5% and 19% for predicting no change", "least_change_taken_as_resolved": "7%"}, "dielectric constant κ": {"bar": "missed, with an error in a change of 37% (45% among films), against a bar of 15% and 90% for predicting no change", "least_change_taken_as_resolved": "57%"}, "Tauc gap": {"bar": "missed, with an error in a change of 23%, against a bar of 9% and 39% for predicting no change", "least_change_taken_as_resolved": "26%"}, "mean bond length": {"bar": "missed, with an error in a change of 2.7% among films, against a bar of 2% and 22% for predicting no change", "least_change_taken_as_resolved": "4%"}, "mean coordination number": {"bar": "missed, with an error in a change of 13% (15% among films), against a bar of 10% and 69% for predicting no change", "least_change_taken_as_resolved": "17%"}}}, "atoms_in_the_cell": {"O": 70, "Si": 5, "Ta": 24}, "density_g_per_cm3": 6.454, "mean_coordination": 5.276, "mean_bond_length_angstrom": 1.899, "formation_energy_ev_per_atom": -3.0, "failures": ["It gave no elastic constants. They came out unstable, which this method's noise can cause."], "structure_from_the_learned_potential": {"cubic_cell_side_angstrom": 11.386, "positions_angstrom": {"O": [[1.646, 1.102, 3.189], [6.101, 9.08, 8.909], [1.942, 7.474, 4.341], [9.385, 1.876, 7.151], [11.159, 3.036, 2.719], [1.356, 9.978, 4.431], [6.714, 1.887, 0.568], [4.908, 0.367, 1.663], [3.628, 5.15, 10.923], [0.801, 9.116, 7.397], [3.093, 9.995, 8.326], [11.27, 0.158, 6.534], [8.215, 11.087, 9.139], [5.56, 0.083, 10.533], [10.113, 5.057, 9.755], [6.241, 5.76, 9.645], [11.299, 7.471, 0.224], [9.043, 9.561, 3.968], [7.838, 9.803, 0.272], [10.693, 8.003, 5.42], [1.494, 8.924, 1.778], [2.613, 3.681, 1.834], [5.496, 7.169, 7.062], [9.998, 5.091, 1.396], [6.314, 9.61, 2.592], [8.3, 6.818, 8.429], [0.639, 10.093, 11.073], [2.004, 3.417, 9.431], [5.132, 9.968, 6.551], [7.523, 0.196, 6.686], [10.239, 4.251, 5.436], [3.469, 2.749, 4.217], [1.044, 2.452, 5.282], [8.414, 0.189, 2.361], [3.858, 10.273, 3.526], [4.094, 7.858, 2.623], [5.572, 8.157, 0.216], [2.99, 7.901, 6.696], [7.961, 8.067, 5.655], [8.643, 4.971, 3.627], [10.155, 9.152, 1.521], [3.941, 7.533, 9.427], [10.533, 0.69, 4.069], [8.573, 6.744, 11.08], [8.788, 2.754, 1.834], [7.978, 7.697, 2.052], [5.308, 4.401, 5.37], [11.338, 3.677, 7.762], [7.575, 2.961, 5.241], [7.676, 5.317, 5.992], [8.132, 4.082, 8.232], [2.323, 0.296, 6.301], [2.683, 4.073, 6.698], [10.622, 6.768, 3.032], [1.789, 0.643, 9.259], [10.72, 2.129, 10.175], [0.983, 4.72, 4.114], [5.567, 5.891, 1.122], [4.939, 1.705, 6.705], [6.534, 3.758, 2.453], [4.233, 2.307, 11.248], [10.768, 0.564, 1.019], [9.397, 9.816, 6.696], [10.879, 11.155, 8.913], [6.239, 6.343, 3.672], [1.674, 1.692, 0.209], [0.822, 6.055, 6.663], [5.93, 0.288, 4.155], [7.706, 4.165, 11.269], [0.86, 4.299, 0.033]], "Si": [[0.239, 8.98, 0.742], [5.285, 1.201, 0.319], [9.354, 8.871, 5.385], [7.404, 3.211, 1.155], [5.241, 10.833, 2.935]], "Ta": [[6.853, 4.637, 4.106], [1.128, 7.784, 6.084], [0.77, 4.166, 6.198], [9.95, 1.381, 2.402], [4.068, 3.177, 5.866], [7.283, 6.884, 6.906], [0.915, 0.396, 4.882], [0.502, 0.62, 10.691], [6.89, 10.222, 10.105], [0.109, 3.766, 9.792], [8.768, 3.527, 6.525], [4.941, 6.506, 10.681], [8.224, 5.304, 9.803], [4.27, 8.604, 7.868], [1.713, 2.986, 3.26], [9.487, 0.029, 7.641], [2.573, 8.851, 3.276], [9.712, 6.926, 1.17], [5.877, 7.45, 2.044], [1.44, 10.899, 7.797], [5.867, 0.163, 6.04], [2.688, 3.504, 11.219], [8.358, 9.72, 2.185], [10.489, 4.946, 3.296]]}}, "structure_relaxed_by_dft": {"cubic_cell_side_angstrom": 11.297, "positions_angstrom": {"O": [[1.657, 0.975, 3.165], [6.126, 8.776, 8.645], [1.98, 7.304, 4.214], [9.214, 1.807, 7.172], [11.134, 2.987, 2.628], [1.305, 9.733, 4.559], [6.622, 1.885, 0.589], [4.808, 0.342, 1.651], [3.73, 5.056, 10.798], [0.703, 9.022, 7.329], [3.005, 9.86, 8.341], [11.119, 0.119, 6.499], [8.06, 10.728, 9.111], [5.556, 11.192, 10.494], [10.111, 5.163, 9.722], [6.217, 5.75, 9.386], [11.226, 7.466, 0.181], [8.888, 9.553, 4.037], [7.926, 9.737, 0.308], [10.444, 7.847, 5.345], [1.529, 8.927, 1.76], [2.706, 3.588, 1.787], [5.261, 6.953, 6.952], [9.906, 5.048, 1.333], [6.279, 9.547, 2.562], [8.323, 6.796, 8.402], [0.669, 10.055, 10.964], [2.001, 3.44, 9.271], [4.996, 9.864, 6.482], [7.446, 0.115, 6.631], [10.189, 4.179, 5.249], [3.487, 2.688, 4.225], [1.032, 2.379, 5.214], [8.277, 0.258, 2.396], [3.85, 10.184, 3.621], [4.104, 7.872, 2.447], [5.78, 8.21, 0.003], [2.876, 7.905, 6.548], [7.693, 8.063, 5.698], [8.593, 5.106, 3.587], [10.164, 9.127, 1.612], [3.848, 7.469, 9.357], [10.438, 0.687, 4.033], [8.466, 6.781, 11.03], [8.69, 2.816, 1.891], [7.994, 7.669, 2.108], [5.3, 4.414, 5.367], [11.037, 3.753, 7.593], [7.626, 3.029, 5.194], [7.66, 5.351, 6.059], [8.148, 4.046, 8.252], [2.306, 0.26, 6.286], [2.633, 4.032, 6.668], [10.709, 6.68, 2.957], [1.751, 0.72, 9.173], [10.603, 2.204, 10.064], [1.056, 4.62, 4.043], [5.628, 5.965, 1.029], [4.93, 1.706, 6.708], [6.446, 3.796, 2.485], [4.185, 2.165, 11.022], [10.584, 0.57, 0.961], [9.309, 9.639, 6.766], [10.764, 11.077, 8.908], [6.174, 6.383, 3.657], [1.628, 1.72, 0.226], [0.797, 6.056, 6.46], [5.906, 0.335, 4.124], [7.598, 4.188, 11.207], [0.909, 4.295, 0.007]], "Si": [[0.274, 8.956, 0.737], [5.25, 1.103, 0.279], [9.138, 8.771, 5.415], [7.296, 3.226, 1.179], [5.194, 10.761, 2.939]], "Ta": [[6.867, 4.646, 4.142], [1.025, 7.849, 5.881], [0.777, 4.197, 6.075], [9.836, 1.399, 2.39], [4.072, 3.178, 5.871], [7.103, 6.877, 7.005], [0.876, 0.371, 4.909], [0.443, 0.66, 10.599], [6.73, 9.774, 10.137], [0.131, 3.809, 9.662], [8.825, 3.523, 6.555], [4.967, 6.477, 10.506], [8.215, 5.321, 9.75], [4.186, 8.484, 7.732], [1.772, 2.859, 3.201], [9.285, 11.238, 7.7], [2.587, 8.755, 3.258], [9.674, 6.897, 1.167], [5.928, 7.439, 2.085], [1.408, 10.788, 7.787], [5.783, 0.145, 6.0], [2.712, 3.445, 11.086], [8.353, 9.699, 2.197], [10.45, 4.872, 3.22]]}}, "run_times": ["melt and quench on the learned potential PET-MAD-S 1.6, 6 runs (96 to 99 atoms): 4,028 to 7,555 s each on 4 vCPUs (AMD EPYC, Intel Xeon).", "r²SCAN+rVV10 relaxation in VASP, 6 runs (96 to 99 atoms): 290 to 2,237 s each on 16 vCPUs (AMD EPYC, Intel Xeon).", "r²SCAN response to a field in VASP, 4 runs (96 to 99 atoms): 1,345 to 3,105 s each on 16 vCPUs (AMD EPYC, Intel Xeon).", "r²SCAN response to a field in VASP (again, by damped steps, as the Born charges had missed their sum rule), 3 runs (96 to 99 atoms): 4,048 to 5,493 s each on 16 vCPUs (AMD EPYC).", "r²SCAN+rVV10 force constants in VASP, 4 runs (96 to 99 atoms): 587 to 906 s each on 16 vCPUs (AMD EPYC, Intel Xeon).", "r²SCAN+rVV10 elastic constants in VASP, 5 runs (96 to 99 atoms): 754 to 1,738 s each on 16 vCPUs (AMD EPYC, Intel Xeon).", "HSE06 levels in VASP, 4 runs (96 to 99 atoms): 194 to 277 s each on 16 vCPUs (AMD EPYC, Intel Xeon).", "r²SCAN optical spectrum in VASP, 4 runs (96 to 99 atoms): 544 to 1,237 s each on 16 vCPUs (AMD EPYC, Intel Xeon).", "r²SCAN+rVV10 elastic constants in VASP, with no result: 1,776 s on 16 vCPUs (AMD EPYC)."]}